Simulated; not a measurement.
{"formula": "MgP2O6", "space_group": "C2/c", "property": "point defect", "of": {"defect": "Zn on Mg's site", "site": ["Mg", "4c", 0.25, 0.25, 0]}, "method": {"name": "r²SCAN supercell at one k-point, searched from several starting structures in PBEsol, corrected for its size, and set against HSE06's band edges", "program": "VASP 6.6.1, with our DFT code for the band edges and the permittivity, and pydefect 0.10.1 for the correction", "known_error": "This sort of defect wasn't checked systematically, but donors' levels deeper than 0.1 eV were 0.4 eV from measured ones on average, and anion vacancies' 0.6 eV; formation energies were 0.5 eV off for Schottky and Frenkel pairs, nearly all in halides, and a like calculation of neutral oxygen vacancies was 0.8 eV off."}, "notes": ["O₂ is taken as no richer than at 1000 K and 1 bar, and all else is at 0 K.", "The remaining notes are on the crystal's structure and ground state.", "The gap in r²SCAN is typically 20 to 30% too narrow, by our tests."], "caution": "Some of these results are doubtful; see the notes after them.", "values": {"host_band_gap_eV": 7.74, "stable_charges": [0], "transition_levels": [], "formation_energy_with_fermi_level_at_valence_band_top_eV": {"0": 0.1, "-1": 8.47, "-2": 15.88}, "formation_energy_with_fermi_level_in_mid_gap_eV": 0.1, "growth_for_these_energies": {"favours_the_defect": "most", "chemical_potentials_from_elements_at_0_K_eV": {"Zn": -3.75, "Mg": -7.11}, "in_equilibrium_with": ["solid ZnP₂O₆ from the Materials Project"]}}, "structure": {"cell": {"a": 11.749, "b": 8.261, "c": 9.982, "beta": 119.04}, "sites": [["Mg", "4c", 0.25, 0.25, 0], ["Mg", "4e", 0, 0.5526, 0.25], ["P", "8f", 0.0088, 0.2383, 0.4768], ["P", "8f", 0.1972, 0.0096, 0.6967], ["O", "8f", 0.0289, 0.3809, 0.4033], ["O", "8f", 0.0493, 0.2588, 0.9185], ["O", "8f", 0.0759, 0.1072, 0.1517], ["O", "8f", 0.1444, 0.146, 0.5665], ["O", "8f", 0.2016, 0.4191, 0.8246], ["O", "8f", 0.2333, 0.0795, 0.8474]], "relaxed_in": "r²SCAN", "starting_structure": "a calculated one from the Materials Project"}, "ground_state": {"method": "r²SCAN", "program": "our DFT code", "energy_above_hull_meV_per_atom": 0, "magnetic_order": "none"}, "notes_on_the_results": {"notes": ["Charges from +2 to −2 were calculated, in a supercell of 108 atoms whose images lie 10.0 Å apart. There, at one mean-value k-point, away from Γ, VASP relaxed 16 defect structures with PBEsol, and then, with r²SCAN, the best at each charge that the defect held. A relaxation stops, often at its first step in the second functional, once it is predicted to gain under 4 meV more in the first or 8 meV in the second, and that gain is counted. One that runs out of steps may have up to 50 meV left. The size correction (after Kumagai and Oba) uses a static permittivity of 4.6 to 6.0 by axis. Of two sites it is on the one that is lowest at a charge of 0, by 0.09 eV in PBEsol. Its other charges were started only there, and on another site its levels may differ.", "Aligned by the mean electrostatic potential, HSE06's valence-band top lies 0.87 eV below r²SCAN's, and its conduction-band bottom 0.35 eV above r²SCAN's, whose gap is 6.52 eV with the supercell's settings. Unless it is said below, a deep level stays put while those edges move, so its depth changes by that edge's shift.", "No negative state was found to be stable in the gap (though the crossing (0/−2) lies only 0.15 eV inside the conduction band).", "At a charge of 0, it has 6 O at 2.02 to 2.12 Å, where Mg had 6 O at 2.01 to 2.09 Å. At a charge of +1 the defect has the localised hole. 73% of its orbital is on one O, with 15% on another O nearby. The first O's bond to P, of 1.46 Å, lengthens by 0.08 Å, and its bond to Mg, of 1.99 Å, lengthens by 0.20 Å.", "At a charge of −2 it or the atoms near it can rearrange, but the best such structure that was found misses being stable by 0.30 eV where it comes nearest: it has 6 O at 2.38 to 2.72 Å, where Mg had 6 O at 2.01 to 2.09 Å.", "The following capture's numbers are only for information, and aren't settled, since the energy of one of its two charges isn't. At a charge of +1 the defect can capture an electron from the conduction-band bottom, which frees 6.67 eV. The atoms then move, by 2.2 amu^½ Å in mass-weighted distance, and give 1.47 eV to phonons, so the emission peaks at 5.20 eV. Of that relaxation, 0.37 eV is the correction for the cell's size, mostly for the ions' polarisation beyond it. The motion and its forces are only those within the cell. By the forces that set off that motion, the phonons' mean energy is 95 meV, and so the Huang–Rhys factor is 15. That makes the band 0.88 eV wide at half its height in the cold, and 0.90 eV at 300 K. The two states' parabolas cross 4.6 eV up, which is the classical barrier to capture without light. Any error in HSE06's gap passes into these energies.", "A hole traps itself beside it by 1.07 eV, and in the perfect crystal by 1.04 eV, so the defect hardly binds it, and the energy and levels at a charge of +1 aren't counted.", "These numbers aren't settled, and are only for information. With the Fermi level at the valence-band top, the formation energy came out at −0.97 eV at a charge of +1. A localised carrier's energy is from an orbital of the distorted cell without it, and moves with its band edge from r²SCAN to HSE06. Counted from the valence-band top, the runs put the level (+1/0) at 1.07 eV.", "At a charge of −1, where it isn't stable, the last carriers may be the band's own, which only so small a cell holds near the defect. An electron that might trap itself beside it wasn't sought. Only the nearest neighbours are listed, so longer bonds may be left out. HSE06 often makes so wide a gap too narrow, by a few tenths of an eV or, in the widest, by over 2 eV, so levels may lie further from one edge or both than is given, and one just inside the true gap may be missed. The edges' error also passes into the formation energies of charged states, and of those with a shallow or localised carrier.", "Another form of this crystal is 2 meV per atom lower, so this one may be unstable to a distortion that this supercell can't hold."]}, "run_times": {"this_property": ["Our DFT code, r²SCAN single point (36 atoms, 30 k-points): 37 s on 4 vCPUs (AMD EPYC).", "Our DFT code, HSE06 single point with band energies (36 atoms, 16 k-points, bands at 1 k-point): 1.8 min on 16 vCPUs (AMD EPYC).", "Our DFT code, r²SCAN single point with band energies (36 atoms, 48 k-points, bands at 4 k-points): 10 s on 16 vCPUs (AMD EPYC).", "Our DFT code, r²SCAN DFPT Γ-point phonons, permittivity and Born charges with their ground state (36 atoms, 30 k-points, further k-points of its own for the field's response): 94 s on 16 vCPUs (AMD EPYC).", "pydefect, finite-size charge corrections, 19 runs: 2 to 3 s each on 4 vCPUs, summing to 49 s.", "Its runs, timed or not, include those on the perfect crystal, and any on an element, but not those behind its hull of competing phases."]}}